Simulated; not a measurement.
{"formula": "Cs2NaPuF6", "space_group": "Fm-3m", "property": "effective masses", "method": {"name": "r²SCAN without spin–orbit coupling or phonons, as the bare bands' conductivity masses, averaged over each edge's carriers at 300 K", "program": "The DFT code and BoltzTraP2 26.3.1"}, "notes": ["The distance to the next band is the least at one k-point, among the states within 0.1 eV of the edge.", "The masses are averaged over magnetic domains.", "A density-of-states mass is that of one band with both spins which would hold as many carriers.", "The moments are held in their order, which a real crystal may have lost at 300 K. Another order, even of nearly the same energy, can halve or double a heavy mass.", "Values are capped at 50 mₑ. A heavier mass is only rough, and the interpolation's noise can make it far too light.", "In reality an actinide's 5f bands are much changed by spin–orbit coupling and by correlation, which are left out, so the figures for any edge that is made of them are only a rough guide.", "Coordinates of k are in the reciprocal axes of the conventional cell.", "The remaining notes are on the crystal's structure and ground state.", "A partly filled 5f shell has several states in r²SCAN, and a calculation can end in one that is up to 0.1 eV per atom above the lowest, with another gap and another ranking of the magnetic orders.", "r²SCAN puts the filled 5f levels of plutonium too high and the empty ones too low, so the real gap may be much wider than r²SCAN's, as it was by 1.5 to 2 eV in our tests of three dioxides.", "With spin–orbit coupling a gap in r²SCAN is usually too narrow, so it needn't be nearer the real one than the gap without.", "r²SCAN can choose the wrong magnetic order, or give one to a crystal that really has none."], "caution": "Some of these results are doubtful; see the notes after them.", "structure": {"cell": {"a": 9.182}, "sites": [["Cs", "8c", 0.25, 0.25, 0.25], ["Na", "4a", 0, 0, 0], ["Pu", "4b", 0.5, 0.5, 0.5], ["F", "24e", 0.2514, 0, 0]], "relaxed_in": "r²SCAN", "starting_structure": "a calculated one from the Alexandria database"}, "values": {"electron_mass_mₑ": "over 50", "electron_density_of_states_mass_mₑ": 32, "effective_density_of_conduction_states_at_300_K_per_cm3": 4.6e+21, "conduction_bottom_at": "near k = (0.6, 0.6, 0)", "distance_to_the_next_conduction_band_of_its_spin_eV": 0.0, "distance_to_the_conduction_bottom_of_the_other_spin_eV": 1.27, "hole_mass_mₑ": "over 50", "hole_density_of_states_mass_mₑ": 32, "effective_density_of_valence_states_at_300_K_per_cm3": 4.5e+21, "valence_top_at": "X", "distance_to_the_next_valence_band_of_its_spin_eV": 0.2, "distance_to_the_valence_top_of_the_other_spin_eV": "over 3"}, "ground_state": {"method": "r²SCAN", "program": "dft", "energy_above_hull_meV_per_atom": 6, "magnetic_order": "ferromagnetic", "kind_of_order_is_decided_in_this_method": false}, "notes_on_the_results": {"notes": ["Electrons, whose edge lies at a point near k = (0.6, 0.6, 0): 180 mₑ in all directions. Their density-of-states mass, that of one band with both spins which would hold as many carriers as all their valleys do, is 32.1 mₑ. At the edge's own wavevector, the next band of its spin lies 0.03 eV higher. Among the states within 0.1 eV of the edge, that vertical distance falls to zero. The other spin's edge lies about 1.27 eV higher.", "The valence band comes within 0.02 eV of its top at a point near k = (0.6, 0.6, 0) too.", "Holes, whose edge lies at X: 3600 mₑ in all directions. Their band comes within 0.02 eV of that edge at a point near k = (0.6, 0.6, 0), where the gap counts as direct. Their density-of-states mass, that of one band with both spins which would hold as many carriers as all their valleys do, is 32.0 mₑ. At the edge's own wavevector, the next band of its spin lies 0.20 eV lower. Among the states within 0.1 eV of the edge, that vertical distance is no smaller. The other spin's edge lies about 4.95 eV lower.", "The gap of these bands, 1.44 eV, is well under HSE06's, 4.08, so their edges may be other states than the real ones, or have other shapes.", "The remaining notes are on the crystal's structure and ground state.", "The ground state's moments on plutonium are the spins alone, without the orbital moments that spin–orbit coupling brings. The real moments on plutonium, and their order, may be quite different, or they may vanish.", "The magnetic order is undecided, since the lowest states are too close to rank with confidence.", "A distortion to a lower symmetry strains the crystal by up to 0.6% and shifts atoms by up to 0.02 Å, which is averaged out in the structure that is given."], "on_the_method": {"known_error": "We have no test on magnets or on bands as narrow as its electrons' and holes', whose masses depend strongly on the functional, and whose real carriers often hop as small polarons."}}, "run_times": {"this_property": ["r²SCAN single point with band energies, 4 runs (10 atoms, 200 k-points, spin-polarised): from 8 s (bands at 40 k-points) to 48 s (bands at 320 k-points) on 16 vCPUs, summing to 2.3 min.", "r²SCAN single point with band energies (10 atoms, 200 k-points, bands at 2 k-points, spin-polarised): 60 s on 4 vCPUs (Intel Xeon).", "BoltzTraP2, band interpolation and Boltzmann transport (10 atoms, 6 bands, 40 irreducible k-points): 5 s on 4 vCPUs (Intel Xeon).", "Together these used 41 vCPU-minutes."]}}